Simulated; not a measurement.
{"material": "amorphous Si₀.₈Zr₀.₂O₂ on monolayer MoS₂", "family": "amorphous insulators on monolayer channels", "design": {"channel": "MoS2", "host": "Si", "guest": "Zr", "share": 0.2, "nitrogen": 0}, "what": "one periodic stack of amorphous Si₀.₈Zr₀.₂O₂ and monolayer MoS₂, with two interfaces", "formula": "Mo12Zr8H8O84S24Si32", "method": "A stack is periodic, with one perfect trigonal prismatic sheet of 12 formula units between the two faces of a film of the insulator. The film was melted and quenched alone by the learned potential PET-MAD, with every mass set to 25 u, and four hydrogens on each face, which extra anions balance (two H₂O in an oxide). Restraints kept it within 21 Å, the anions apart, and each hydrogen on an anion near its face. That potential, with D3's dispersion, laid the sheet on the film and set the stack's height. Then r²SCAN+rVV10 relaxed its atoms for up to about eight steps at Γ, and r²SCAN at one other k-point lined up the sheet and the film's middle by the potentials at their atoms. The insulator's edges are medians over 6 cells of the glass alone, which PET-MAD quenched and r²SCAN relaxed. They are from PBE0 with 1/ε∞ of exact exchange, in one snapshot of PET-MAD's zero-point and 300 K vibrations. The sheet is cut from the 2H crystal, as r²SCAN+rVV10 relaxes that. Its edges are the free sheet's in HSE06, each moved as spin–orbit coupling moves r²SCAN's. The code is our DFT code, but for the crystal, the spin–orbit shifts and the glass's ε∞, which are VASP's.", "check_against_measurements": {"summary": "This method failed its check, against 20 barriers for holes by photoemission on MoS₂ and WS₂ of one or more layers. A change of insulator was 1.31 eV off (root mean square), where 0.5 was allowed and predicting no change gives 1.28. The values were 1.0 eV off, and the worst, one each of TiO₂ and ZnO, 2.5 eV. Three changes of channel on silica were 0.95 eV off, against 0.57. Six conduction edges by internal photoemission were from 0.4 eV too low to 1.4 eV too high. These figures are from before hydrogen was tethered to the anions in the melt. The channel's gap, which the barrier for electrons subtracts, is unchecked, as are the density, the permittivity and the bonds.", "properties": {}}, "caveats": ["The barriers rest on the dipoles of the film's faces, which the potential and the assumed amount of hydrogen set, and the standard errors leave that out. The potential feels no long-range field, and nothing keeps a film unpolarised. So a stack's barriers are for the film's middle, between faces whose own can differ by 2 eV. An insulator that is grown on a sheet may meet it quite differently, and its screening of the sheet's gap isn't included.", "A stack has a gap if r²SCAN gives it over 0.3 eV at its one k-point. The others are averaged in, and the mean is unsound if they are the majority.", "By our own rule, a cell is partly crystallised if its cations' strongest Bragg peak is over half a perfect crystal's. Glassy ones have 0.15 to 0.4 of it, and some lie between.", "The hybrid's gaps of these glasses can miss those of real films by about 2 eV either way. Silica's is 9.9 eV against a measured 8.9 (Afanas'ev and Stesmans, 2000).", "The quick quench leaves defects in some films, such as molecules of water, or silicon with under four anions."], "against_photoemission": "This very pair wasn't compared. In the check's SiO₂ on monolayer MoS₂, the insulator's conduction edge over the channel's valence edge is 1.41 eV above one group's measured value. In the check's SiO₂ on multilayer MoS₂, the insulator's conduction edge over the channel's valence edge is 0.97 eV above one group's measured value. This design may miss by another amount.", "this_stack": {"electron_barrier_ev": 3.415, "hole_barrier_ev": 3.477, "r2scan_gap_at_one_k_point_ev": 2.14}, "mean_of_all_stacks": {"electron_barrier_ev": 2.997, "hole_barrier_ev": 3.896, "percent_with_a_gap": 100.0}, "partly_crystallised": false, "strongest_bragg_peak_of_the_cations": 0.21, "closest_pair_across_without_hydrogen": {"atoms": "S–O", "angstrom": 2.99}, "hydrogens_on_no_anion": 0, "oxygens_with_two_or_more_hydrogens": 0, "silicons_with_under_four_anions": 0, "quench_ps": 13.8, "structure_from_learned_potential": {"lattice_angstrom": [[11.0, 0.0, 0.0], [-5.5, 9.526, 0.0], [0.0, 0.0, 27.017]], "sites_fractional": [["Mo", 0.166, 0.6777, 0.0568], ["S", 0.8325, 0.3447, 0.9993], ["S", 0.8329, 0.3447, 0.1142], ["Mo", 0.3317, 0.0104, 0.0567], ["S", 0.9994, 0.6771, 0.9992], ["S", 0.9996, 0.6787, 0.1142], ["Mo", 0.1653, 0.1779, 0.0565], ["S", 0.8319, 0.8442, 0.9988], ["S", 0.8314, 0.8446, 0.1128], ["Mo", 0.3319, 0.5115, 0.0568], ["S", 0.9994, 0.1789, 0.9986], ["S", 0.9987, 0.1794, 0.1135], ["Mo", 0.4984, 0.8445, 0.0568], ["S", 0.1663, 0.512, 0.9991], ["S", 0.1655, 0.5113, 0.1142], ["Mo", 0.4984, 0.3446, 0.0571], ["S", 0.1662, 0.0113, 0.9989], ["S", 0.1657, 0.0115, 0.1139], ["Mo", 0.664, 0.6774, 0.0566], ["S", 0.3328, 0.3453, 0.9993], ["S", 0.3312, 0.3446, 0.1144], ["Mo", 0.8322, 0.0123, 0.0561], ["S", 0.4979, 0.6779, 0.9992], ["S", 0.4983, 0.678, 0.1143], ["Mo", 0.6658, 0.1777, 0.0568], ["S", 0.332, 0.8442, 0.9994], ["S", 0.3321, 0.8449, 0.1144], ["Mo", 0.8328, 0.5113, 0.0569], ["S", 0.4982, 0.1773, 0.9998], ["S", 0.4985, 0.1775, 0.1143], ["Mo", 0.9997, 0.8444, 0.0563], ["S", 0.6655, 0.512, 0.9999], ["S", 0.6657, 0.5119, 0.1145], ["Mo", 0.9996, 0.3454, 0.0564], ["S", 0.6646, 0.0112, 0.999], ["S", 0.6661, 0.0113, 0.1142], ["O", 0.386, 0.4585, 0.5541], ["O", 0.9242, 0.9152, 0.2936], ["O", 0.5759, 0.406, 0.7239], ["O", 0.22, 0.7803, 0.6477], ["Si", 0.9489, 0.5124, 0.7925], ["O", 0.2897, 0.5822, 0.8155], ["O", 0.6638, 0.3727, 0.9064], ["O", 0.1956, 0.1354, 0.4464], ["Si", 0.4788, 0.0315, 0.4686], ["Si", 0.9622, 0.0434, 0.7468], ["Si", 0.6912, 0.3514, 0.8489], ["O", 0.0668, 0.5196, 0.58], ["Si", 0.2454, 0.071, 0.7397], ["Si", 0.3713, 0.2901, 0.3493], ["O", 0.4758, 0.971, 0.4121], ["O", 0.3586, 0.3653, 0.2986], ["O", 0.4446, 0.0833, 0.291], ["O", 0.2511, 0.5702, 0.6556], ["O", 0.2563, 0.1955, 0.5845], ["O", 0.3542, 0.0844, 0.7814], ["O", 0.667, 0.0389, 0.2544], ["O", 0.956, 0.7181, 0.6641], ["O", 0.6213, 0.1859, 0.8372], ["O", 0.6434, 0.8208, 0.7283], ["O", 0.7472, 0.65, 0.3221], ["Zr", 0.6481, 0.1517, 0.3103], ["Zr", 0.1348, 0.6548, 0.3365], ["O", 0.1565, 0.3458, 0.6088], ["O", 0.2932, 0.7125, 0.3801], ["O", 0.3322, 0.0192, 0.4832], ["O", 0.0623, 0.5527, 0.4777], ["Si", 0.1105, 0.0485, 0.582], ["Zr", 0.4927, 0.0266, 0.7956], ["O", 0.849, 0.3456, 0.5252], ["O", 0.1299, 0.9477, 0.6199], ["O", 0.9711, 0.0553, 0.5988], ["Si", 0.6944, 0.821, 0.7844], ["O", 0.0629, 0.1917, 0.2759], ["Si", 0.6744, 0.9561, 0.5113], ["O", 0.7636, 0.5558, 0.4315], ["Si", 0.5372, 0.6992, 0.4595], ["Si", 0.1761, 0.9979, 0.4751], ["O", 0.2814, 0.1192, 0.348], ["O", 0.763, 0.2853, 0.7127], ["Si", 0.307, 0.3549, 0.5999], ["Si", 0.4561, 0.8335, 0.3824], ["Si", 0.61, 0.9234, 0.6945], ["O", 0.0449, 0.3993, 0.3526], ["Si", 0.9781, 0.5093, 0.5302], ["O", 0.8489, 0.3229, 0.4268], ["O", 0.9455, 0.1745, 0.727], ["O", 0.1251, 0.1029, 0.7629], ["O", 0.9284, 0.9243, 0.7046], ["O", 0.8466, 0.5513, 0.7603], ["Si", 0.8061, 0.9597, 0.6132], ["O", 0.2589, 0.3292, 0.38], ["O", 0.289, 0.7244, 0.7363], ["O", 0.008, 0.2064, 0.4157], ["Si", 0.785, 0.7665, 0.2808], ["O", 0.3529, 0.8443, 0.8241], ["O", 0.5243, 0.8939, 0.3278], ["O", 0.0602, 0.2617, 0.8358], ["Si", 0.9214, 0.2691, 0.3863], ["O", 0.3718, 0.3683, 0.8551], ["O", 0.1705, 0.9166, 0.7152], ["O", 0.2222, 0.3737, 0.4749], ["O", 0.6757, 0.8234, 0.4856], ["O", 0.7843, 0.1035, 0.4855], ["O", 0.0803, 0.8587, 0.4443], ["Si", 0.2802, 0.018, 0.3029], ["O", 0.4306, 0.7857, 0.2376], ["Zr", 0.1811, 0.3689, 0.3079], ["O", 0.6798, 0.6691, 0.7935], ["O", 0.3921, 0.6547, 0.492], ["O", 0.0966, 0.9888, 0.5268], ["O", 0.5076, 0.5372, 0.4631], ["O", 0.7108, 0.9534, 0.568], ["O", 0.4107, 0.4111, 0.6474], ["O", 0.6775, 0.3891, 0.6186], ["Zr", 0.7337, 0.4953, 0.3628], ["O", 0.6318, 0.4313, 0.8142], ["Si", 0.8424, 0.7729, 0.6771], ["O", 0.573, 0.0125, 0.7324], ["O", 0.8223, 0.7215, 0.2272], ["O", 0.2052, 0.5565, 0.2794], ["Zr", 0.9586, 0.6535, 0.4543], ["O", 0.8613, 0.4274, 0.8409], ["Si", 0.4149, 0.3557, 0.7025], ["O", 0.602, 0.8557, 0.8235], ["Si", 0.6876, 0.5401, 0.7645], ["O", 0.731, 0.6342, 0.7057], ["O", 0.6064, 0.1933, 0.4718], ["O", 0.1877, 0.0384, 0.2596], ["Si", 0.773, 0.2452, 0.4786], ["O", 0.5241, 0.3549, 0.3706], ["O", 0.9802, 0.3883, 0.6638], ["O", 0.473, 0.8227, 0.6619], ["Si", 0.3676, 0.4952, 0.4982], ["O", 0.7961, 0.1495, 0.3542], ["O", 0.3384, 0.4015, 0.7428], ["Si", 0.1666, 0.258, 0.4316], ["O", 0.2015, 0.8491, 0.3136], ["Si", 0.0406, 0.0395, 0.2585], ["O", 0.9806, 0.0141, 0.2024], ["O", 0.5201, 0.9421, 0.506], ["O", 0.3304, 0.1856, 0.6972], ["O", 0.7415, 0.3532, 0.3143], ["O", 0.9673, 0.6062, 0.3726], ["O", 0.8518, 0.9566, 0.7907], ["Si", 0.1227, 0.8436, 0.6614], ["O", 0.9993, 0.4186, 0.7606], ["Si", 0.5737, 0.8779, 0.2711], ["O", 0.0918, 0.6539, 0.8058], ["Zr", 0.2473, 0.3849, 0.8089], ["O", 0.7791, 0.8038, 0.628], ["O", 0.6498, 0.7869, 0.2728], ["Si", 0.3109, 0.7253, 0.6772], ["O", 0.7452, 0.0126, 0.6587], ["Si", 0.2549, 0.699, 0.7957], ["Si", 0.1131, 0.4582, 0.6256], ["Zr", 0.7691, 0.4519, 0.6739], ["O", 0.5373, 0.7581, 0.4047], ["Si", 0.9159, 0.3033, 0.7165], ["O", 0.919, 0.6175, 0.5286], ["H", 0.2835, 0.6267, 0.2591], ["H", 0.9268, 0.9154, 0.194], ["H", 0.7527, 0.6351, 0.2123], ["H", 0.4084, 0.8392, 0.2148], ["H", 0.5131, 0.7776, 0.8341], ["H", 0.5804, 0.2981, 0.9213], ["H", 0.969, 0.2509, 0.84], ["H", 0.4683, 0.3973, 0.8462]]}, "structure_after_r2scan": {"lattice_angstrom": [[11.0, 0.0, 0.0], [-5.5, 9.526, 0.0], [0.0, 0.0, 27.017]], "sites_fractional": [["Mo", 0.1602, 0.6869, 0.0571], ["S", 0.8275, 0.354, 0.9994], ["S", 0.8272, 0.3538, 0.115], ["Mo", 0.3265, 0.02, 0.0571], ["S", 0.9935, 0.6864, 0.9991], ["S", 0.9937, 0.6874, 0.1148], ["Mo", 0.1601, 0.1869, 0.057], ["S", 0.8267, 0.8537, 0.9989], ["S", 0.8257, 0.8531, 0.1135], ["Mo", 0.3268, 0.5204, 0.057], ["S", 0.9941, 0.1877, 0.9989], ["S", 0.9935, 0.1879, 0.1145], ["Mo", 0.4939, 0.8538, 0.057], ["S", 0.1605, 0.5206, 0.9992], ["S", 0.1603, 0.5203, 0.1149], ["Mo", 0.4934, 0.3541, 0.0574], ["S", 0.1604, 0.0205, 0.999], ["S", 0.1604, 0.0201, 0.1146], ["Mo", 0.6594, 0.6867, 0.0568], ["S", 0.3271, 0.3538, 0.9993], ["S", 0.3263, 0.3535, 0.115], ["Mo", 0.8271, 0.0211, 0.0567], ["S", 0.493, 0.687, 0.999], ["S", 0.4935, 0.6869, 0.1148], ["Mo", 0.6606, 0.1872, 0.0572], ["S", 0.3268, 0.8534, 0.9993], ["S", 0.3271, 0.8538, 0.115], ["Mo", 0.8269, 0.5204, 0.0571], ["S", 0.4932, 0.1869, 0.9998], ["S", 0.4935, 0.1868, 0.1149], ["Mo", 0.9938, 0.8537, 0.0567], ["S", 0.66, 0.5208, 0.9996], ["S", 0.6603, 0.5209, 0.1151], ["Mo", 0.9938, 0.354, 0.0569], ["S", 0.6601, 0.0207, 0.9991], ["S", 0.6608, 0.0205, 0.1149], ["O", 0.3838, 0.4621, 0.5545], ["O", 0.9237, 0.9109, 0.2949], ["O", 0.5786, 0.404, 0.7231], ["O", 0.2269, 0.7833, 0.6474], ["Si", 0.9531, 0.5103, 0.7924], ["O", 0.2947, 0.5819, 0.8147], ["O", 0.6645, 0.3698, 0.9053], ["O", 0.1935, 0.132, 0.4476], ["Si", 0.4797, 0.0288, 0.4682], ["Si", 0.9653, 0.0406, 0.7464], ["Si", 0.6949, 0.348, 0.8483], ["O", 0.0676, 0.5156, 0.58], ["Si", 0.2497, 0.0698, 0.74], ["Si", 0.3706, 0.285, 0.3502], ["O", 0.4748, 0.9662, 0.4121], ["O", 0.3576, 0.3587, 0.2993], ["O", 0.4437, 0.0822, 0.291], ["O", 0.2463, 0.5661, 0.6577], ["O", 0.2571, 0.1966, 0.5814], ["O", 0.3602, 0.0843, 0.7812], ["O", 0.6679, 0.0385, 0.2549], ["O", 0.9624, 0.719, 0.6629], ["O", 0.628, 0.1824, 0.8367], ["O", 0.646, 0.8154, 0.7274], ["O", 0.7442, 0.6459, 0.323], ["Zr", 0.6476, 0.1507, 0.3102], ["Zr", 0.1332, 0.6521, 0.3353], ["O", 0.1562, 0.3422, 0.6109], ["O", 0.2909, 0.7085, 0.3793], ["O", 0.334, 0.0182, 0.4829], ["O", 0.0632, 0.5484, 0.4778], ["Si", 0.1136, 0.047, 0.5815], ["Zr", 0.4978, 0.0242, 0.7951], ["O", 0.8482, 0.3433, 0.5251], ["O", 0.1385, 0.9537, 0.6211], ["O", 0.9731, 0.0522, 0.598], ["Si", 0.6967, 0.8168, 0.7837], ["O", 0.0617, 0.1881, 0.2785], ["Si", 0.6753, 0.9536, 0.5107], ["O", 0.7639, 0.5537, 0.4321], ["Si", 0.5358, 0.6961, 0.4584], ["Si", 0.1767, 0.9941, 0.4751], ["O", 0.2794, 0.1139, 0.3492], ["O", 0.7634, 0.2803, 0.7151], ["Si", 0.3072, 0.354, 0.5996], ["Si", 0.4541, 0.8294, 0.3816], ["Si", 0.6122, 0.9179, 0.6937], ["O", 0.0439, 0.3937, 0.3521], ["Si", 0.9789, 0.5062, 0.5303], ["O", 0.8509, 0.3218, 0.4267], ["O", 0.949, 0.1721, 0.7265], ["O", 0.1281, 0.1002, 0.7628], ["O", 0.9316, 0.9223, 0.7038], ["O", 0.8516, 0.5488, 0.7597], ["Si", 0.8081, 0.9551, 0.6124], ["O", 0.2602, 0.3266, 0.3809], ["O", 0.2945, 0.7278, 0.7364], ["O", 0.0071, 0.2023, 0.4156], ["Si", 0.7837, 0.7632, 0.2816], ["O", 0.356, 0.8441, 0.8245], ["O", 0.5218, 0.8911, 0.3272], ["O", 0.0636, 0.259, 0.8348], ["Si", 0.9208, 0.2652, 0.386], ["O", 0.3772, 0.3695, 0.854], ["O", 0.1743, 0.9145, 0.7159], ["O", 0.2205, 0.3709, 0.4752], ["O", 0.6746, 0.821, 0.484], ["O", 0.7856, 0.1017, 0.4853], ["O", 0.0831, 0.8556, 0.4436], ["Si", 0.2792, 0.016, 0.3031], ["O", 0.4324, 0.7856, 0.2369], ["Zr", 0.1838, 0.3684, 0.3076], ["O", 0.6833, 0.6653, 0.7927], ["O", 0.3904, 0.6536, 0.4904], ["O", 0.0974, 0.9803, 0.5273], ["O", 0.5057, 0.5342, 0.463], ["O", 0.7122, 0.9477, 0.5671], ["O", 0.4127, 0.4076, 0.6465], ["O", 0.6815, 0.3842, 0.6192], ["Zr", 0.7341, 0.4922, 0.3634], ["O", 0.6361, 0.4268, 0.813], ["Si", 0.8468, 0.7705, 0.6764], ["O", 0.5755, 0.0074, 0.7315], ["O", 0.8224, 0.7179, 0.2284], ["O", 0.2067, 0.5568, 0.2792], ["Zr", 0.96, 0.6502, 0.4543], ["O", 0.8654, 0.4249, 0.8406], ["Si", 0.418, 0.3535, 0.7019], ["O", 0.6032, 0.8513, 0.8223], ["Si", 0.6918, 0.5367, 0.7637], ["O", 0.7369, 0.6312, 0.7049], ["O", 0.6075, 0.1907, 0.4706], ["O", 0.1863, 0.0365, 0.2601], ["Si", 0.7738, 0.2432, 0.4783], ["O", 0.5242, 0.3485, 0.3711], ["O", 0.9756, 0.3851, 0.6637], ["O", 0.4757, 0.8155, 0.661], ["Si", 0.3657, 0.4943, 0.498], ["O", 0.792, 0.1445, 0.3552], ["O", 0.3416, 0.3999, 0.7421], ["Si", 0.1657, 0.2549, 0.4319], ["O", 0.2011, 0.847, 0.3135], ["Si", 0.0385, 0.0365, 0.2597], ["O", 0.9775, 0.0149, 0.204], ["O", 0.5215, 0.9405, 0.5059], ["O", 0.3329, 0.1833, 0.6969], ["O", 0.745, 0.3523, 0.3145], ["O", 0.9669, 0.601, 0.3731], ["O", 0.8535, 0.9533, 0.7899], ["Si", 0.1284, 0.8451, 0.6615], ["O", 0.0045, 0.4176, 0.7602], ["Si", 0.5742, 0.8768, 0.2709], ["O", 0.0955, 0.6521, 0.8059], ["Zr", 0.2509, 0.3842, 0.8083], ["O", 0.7822, 0.7998, 0.6272], ["O", 0.6493, 0.7849, 0.2733], ["Si", 0.3135, 0.7242, 0.6772], ["O", 0.7475, 0.0081, 0.658], ["Si", 0.259, 0.6992, 0.7957], ["Si", 0.1115, 0.4545, 0.6264], ["Zr", 0.7755, 0.4477, 0.6739], ["O", 0.5355, 0.7529, 0.4033], ["Si", 0.9168, 0.2996, 0.7172], ["O", 0.9214, 0.6158, 0.5286], ["H", 0.2844, 0.6275, 0.2588], ["H", 0.9256, 0.9174, 0.1939], ["H", 0.7523, 0.6337, 0.2124], ["H", 0.4077, 0.8392, 0.2149], ["H", 0.5151, 0.7737, 0.8338], ["H", 0.5851, 0.2922, 0.9211], ["H", 0.9757, 0.2516, 0.8435], ["H", 0.4748, 0.4006, 0.8461]]}, "definitions": "The barrier for holes is the channel's valence edge less the insulator's, and that for electrons is the insulator's conduction edge less the channel's. By our own rule, the glass's valence edge passes over one filled level for every 20 anions, which in oxides usually puts it 0.2 to 0.7 eV under the highest, and with nitrogen can put it further. Its conduction edge passes over up to as many empty levels that are spread over fewer than ten atoms.", "run_times": ["r²SCAN and HSE06 on the channel in our DFT code, 2 runs (3 to 12 atoms): 8 to 30 s each on 16 vCPUs (AMD EPYC, Intel Xeon).", "melt, quench and vibrations of the glass with PET-MAD, 6 runs (105 atoms): 2,096 to 2,919 s each on 4 vCPUs (AMD EPYC).", "r²SCAN relaxation of the glass in our DFT code, 6 runs (105 atoms): 147 to 298 s each on 16 vCPUs (AMD EPYC, Intel Xeon).", "levels of the glass in our DFT code, once with HSE06 and twice with dielectric-dependent PBE0, 6 runs (105 atoms): 172 to 448 s each on 16 vCPUs (AMD EPYC, Intel Xeon).", "melt and quench of the film with PET-MAD, 16 runs (132 atoms): 1,744 to 2,681 s each on 4 vCPUs (AMD EPYC).", "relaxation of the sheet on the film with PET-MAD and D3, 16 runs (168 atoms): 246 to 754 s each on 4 vCPUs (AMD EPYC, Intel Xeon).", "r²SCAN+rVV10 relaxation of the stack in our DFT code, 16 runs (168 atoms): 66 to 124 s each on 16 vCPUs (AMD EPYC, Intel Xeon)."]}